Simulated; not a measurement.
{"pair": "S–Pt", "atomic_numbers": [16, 78], "series": ["Short-range repulsion between S and another atom", "Short-range repulsion between Pt and another atom"], "about": "The energy of two neutral atoms as they're pushed together, over that of the separate atoms in the same method. It sets how an ion scatters and slows in plasma etching, sputtering and implantation. Each value is that of the lowest electronic state found with the nuclei at rest. A real collision can be too fast to stay in that state, and can eject electrons, and in a solid the neighbours change the last few eV.", "method": "All-electron calculations in PySCF, spin-unrestricted, with scalar relativity (spin-free X2C), Gaussian nuclei, density fitting and no spin–orbit coupling. The basis is Dyall's uncontracted all-electron triple-zeta one, to which we added even-tempered diffuse functions, and d and f functions in its gaps. It has no counterpoise correction. Of the functionals, r²SCAN is the main one, and only ωB97M-V has a term for dispersion.", "search": "At each distance r²SCAN searched the spins and the numbers of filled σ, π, δ and φ orbitals, in the like double-zeta basis, with real orbitals and the symmetry C2v. It moved one electron at a time, tried the neighbouring distances' configurations and orbitals, and tried opposite spins on the two atoms. The other methods ranked up to twelve of its configurations within 2 eV of its lowest, in that basis. Its own lowest few and each of theirs were then run in the triple-zeta basis, where each method gives its lowest. They all start from r²SCAN's orbitals, so they can miss a state that it puts higher or lacks, as where Hartree–Fock would part the two spins further, or slide into another of the same symmetry. No solution's stability was tested, so one may be a saddle point, and too high. For each free atom, up to eight within 2 eV were run in every method. A d-block atom was also run from every high-spin filling of its s and d orbitals, and of their hybrids. Under about 100 eV, Hartree–Fock then made a like search of its own for the pair, and gives the lower of its two results. MP2 and CCSD(T) weren't run on that search's states.", "correlated_methods": "CCSD(T) is unrestricted MP2 in the triple-zeta basis, plus the difference between CCSD(T) and MP2 in the double-zeta one, without its highest empty orbitals. For the pair it's the lowest over the configurations that are lowest in r²SCAN, ωB97M-V or MP2. A run with an amplitude over 0.6 has broken down, and isn't counted, for the pair or for an atom. CCSD(T) also needs the same Hartree–Fock determinant in both bases. So under 100 eV it isn't given where a jump in the difference between their MP2 correlation energies suggests otherwise, as at about 0.2% of points. MP2 and CCSD(T) correlate the outer 16 of the 94 electrons, and are given only at distances where a gap still lies between those and the rest. In MP2 tests of four heavy pairs that freeze shallow shells, that raised the repulsion by up to 4% at 20 to 110 eV, and by up to 16% at a few eV.", "formulas": "ZBL, Kr–C and Molière aren't calculations of this pair. They're the general screened Coulomb formulas that simulators of sputtering and implantation use, with the last two on Firsov's screening length, as in SDTrimSP's manual (Mutzke et al., report IPP 2019-02).", "numerical_checks": "A sample of 89 pairs was searched again, about twice as widely. Atoms with open d shells are the hardest to search, and there is one such atom in 39 of those pairs, and two in 14. Of the sample's 1845 distances, the second search was over 0.05 eV lower at 5 (at worst by 0.08 eV, for Mg–La at 2.2 Å, or 4% of its energy of 2.11 eV), and the first at 4 (at worst by 0.12 eV, for Br–Zr at 2 Å, or 7.1% of its energy of -1.67 eV). At 24 test geometries of 12 pairs, a much finer grid, exact integrals on the same density, and dropping fewer nearly dependent functions each moved r²SCAN's repulsion by at most 0.004 eV, and at most 0.7%.", "lab_check": "This sort of pair hasn't been checked against measurements, which we have only for pairs of noble gases. Pairs of noble gases missed our check against 26 curves of 14 pairs, which were fitted to the scattering of fast beams between 1954 and 1974, and mostly come from one review (Leonas, Sov. Phys. Usp. 15, 266 (1973)). At the middles of those curves, from 0.4 to 78 eV, r²SCAN's closest approach is off by a mean 5.4% (the mark was 5%, the signed mean is +3.7% and the worst 13%), CCSD(T)'s by 5.4% and the ZBL formula's by 9.7%. In its changes between pairs, of a mean 0.61 Å, r²SCAN is off by 21% (the mark was a third), with the right sign in 219 of the 222 over 0.1 Å.", "doubts": ["All the methods lack spin–orbit coupling, which is strong in Pt. In rough tests of six pairs with W, Pt, Pb or Bi (smeared r²SCAN without spin, in the double-zeta basis), it raised the repulsion by 8 to 48% at 2 to 5 eV, and moved it by up to 5% near 35 eV, and by at most 0.6% over 200 eV. So the last few eV are probably too low, and the free atom's spin needn't be the real one's."], "free_atoms_in_r²SCAN": {"S": {"spin": 2, "highest_filled_level_eV": -6.39}, "Pt": {"spin": 2, "highest_filled_level_eV": -5.54}}, "energies_eV": [{"distance_Å": 0.3, "r²SCAN": 7316.4, "LDA": 7300.3, "PBE0": 7313.2, "ωB97M-V": 7316.3, "Hartree–Fock": 7323.2, "ZBL": 7917.8, "Kr–C": 7372.4, "Molière": 7803.8}, {"distance_Å": 0.35, "r²SCAN": 4910.1, "LDA": 4896.0, "PBE0": 4907.6, "ωB97M-V": 4910.4, "Hartree–Fock": 4916.7, "ZBL": 5323.5, "Kr–C": 4941.2, "Molière": 5468.7}, {"distance_Å": 0.4, "r²SCAN": 3405.0, "LDA": 3392.8, "PBE0": 3403.0, "ωB97M-V": 3405.4, "Hartree–Fock": 3411.2, "ZBL": 3703.3, "Kr–C": 3419.0, "Molière": 3952.6}, {"distance_Å": 0.45, "r²SCAN": 2407.4, "LDA": 2397.2, "PBE0": 2405.9, "ωB97M-V": 2407.7, "Hartree–Fock": 2412.4, "MP2": 2409.4, "CCSD(T)": 2410.2, "ZBL": 2647.6, "Kr–C": 2427.5, "Molière": 2920.5}, {"distance_Å": 0.5, "r²SCAN": 1736.2, "LDA": 1727.6, "PBE0": 1735.2, "ωB97M-V": 1736.5, "Hartree–Fock": 1740.5, "MP2": 1737.5, "CCSD(T)": 1738.3, "ZBL": 1935.5, "Kr–C": 1760.7, "Molière": 2193.1}, {"distance_Å": 0.6, "r²SCAN": 962.5, "LDA": 955.9, "PBE0": 962.1, "ωB97M-V": 962.8, "Hartree–Fock": 966.6, "MP2": 963.5, "CCSD(T)": 964.3, "ZBL": 1089.8, "Kr–C": 975.1, "Molière": 1279.9}, {"distance_Å": 0.7, "r²SCAN": 568.9, "LDA": 563.5, "PBE0": 568.8, "ωB97M-V": 569.3, "Hartree–Fock": 573.3, "MP2": 570.1, "CCSD(T)": 570.9, "ZBL": 646.6, "Kr–C": 569.3, "Molière": 770.9}, {"distance_Å": 0.8, "r²SCAN": 345.4, "LDA": 340.9, "PBE0": 345.5, "ωB97M-V": 345.9, "Hartree–Fock": 350.2, "MP2": 346.5, "CCSD(T)": 347.5, "ZBL": 398.9, "Kr–C": 345.5, "Molière": 474.6}, {"distance_Å": 0.9, "r²SCAN": 209.3, "LDA": 205.8, "PBE0": 209.6, "ωB97M-V": 210.0, "Hartree–Fock": 213.4, "MP2": 210.0, "CCSD(T)": 210.9, "ZBL": 253.6, "Kr–C": 215.8, "Molière": 296.9}, {"distance_Å": 1.0, "r²SCAN": 127.0, "LDA": 124.1, "PBE0": 127.3, "ωB97M-V": 127.8, "Hartree–Fock": 130.7, "MP2": 127.1, "CCSD(T)": 128.1, "ZBL": 165.4, "Kr–C": 137.7, "Molière": 188.1}, {"distance_Å": 1.1, "r²SCAN": 76.55, "LDA": 74.08, "PBE0": 76.9, "ωB97M-V": 77.35, "Hartree–Fock": 80.4, "MP2": 76.3, "CCSD(T)": 77.35, "ZBL": 110.2, "Kr–C": 89.33, "Molière": 120.4}, {"distance_Å": 1.2, "r²SCAN": 45.64, "LDA": 43.48, "PBE0": 46.02, "ωB97M-V": 46.44, "Hartree–Fock": 49.44, "MP2": 45.31, "CCSD(T)": 46.32, "ZBL": 74.83, "Kr–C": 58.67, "Molière": 77.69}, {"distance_Å": 1.3, "r²SCAN": 26.27, "LDA": 24.34, "PBE0": 26.68, "ωB97M-V": 27.07, "Hartree–Fock": 30.09, "MP2": 25.93, "CCSD(T)": 26.92, "ZBL": 51.71, "Kr–C": 38.91, "Molière": 50.49}, {"distance_Å": 1.4, "r²SCAN": 13.94, "LDA": 12.19, "PBE0": 14.38, "ωB97M-V": 14.75, "Hartree–Fock": 17.77, "MP2": 13.63, "CCSD(T)": 14.58, "ZBL": 36.3, "Kr–C": 26.0, "Molière": 33.01}, {"distance_Å": 1.5, "r²SCAN": 6.07, "LDA": 4.482, "PBE0": 6.535, "ωB97M-V": 6.891, "Hartree–Fock": 9.887, "MP2": 5.836, "CCSD(T)": 6.725, "ZBL": 25.86, "Kr–C": 17.49, "Molière": 21.69}, {"distance_Å": 1.6, "r²SCAN": 1.125, "LDA": -0.327, "PBE0": 1.611, "ωB97M-V": 1.948, "Hartree–Fock": 4.897, "MP2": 0.973, "CCSD(T)": 1.784, "ZBL": 18.67, "Kr–C": 11.83, "Molière": 14.31}, {"distance_Å": 1.8, "r²SCAN": -3.58, "LDA": -4.838, "PBE0": -3.073, "ωB97M-V": -2.774, "Hartree–Fock": 0.069, "MP2": -3.583, "CCSD(T)": -2.941, "ZBL": 10.08, "Kr–C": 5.476, "Molière": 6.306}, {"distance_Å": 2.0, "r²SCAN": -4.729, "LDA": -5.876, "PBE0": -4.218, "ωB97M-V": -3.95, "Hartree–Fock": -1.198, "MP2": -4.6, "CCSD(T)": -4.139, "ZBL": 5.661, "Kr–C": 2.57, "Molière": 2.813}], "closest_approach": {"about": "The turning point of a head-on collision with that energy in the centre-of-mass frame, by interpolating each method's energies.", "values": [{"energy_eV": 1, "distance_Å": {"r²SCAN": 1.603, "LDA": 1.566, "PBE0": 1.617, "ωB97M-V": 1.627, "Hartree–Fock": 1.735, "MP2": 1.599, "CCSD(T)": 1.622, "ZBL": 2.666, "Kr–C": 2.253, "Molière": 2.26}, "formulas'_errors_in_%_of_r²SCAN's_distance": {"ZBL": 66.3, "Kr–C": 40.5, "Molière": 40.9}, "of_the_methods_but_Hartree–Fock": {"spread_in_%_of_r²SCAN's_distance": 3.8, "against_ZBL": "all stop the atoms closer together"}}, {"energy_eV": 3, "distance_Å": {"r²SCAN": 1.556, "LDA": 1.526, "PBE0": 1.566, "ωB97M-V": 1.574, "Hartree–Fock": 1.654, "MP2": 1.552, "CCSD(T)": 1.57, "ZBL": 2.234, "Kr–C": 1.959, "Molière": 1.984}, "formulas'_errors_in_%_of_r²SCAN's_distance": {"ZBL": 43.6, "Kr–C": 25.9, "Molière": 27.5}, "of_the_methods_but_Hartree–Fock": {"spread_in_%_of_r²SCAN's_distance": 3.1, "against_ZBL": "all stop the atoms closer together"}}, {"energy_eV": 10, "distance_Å": {"r²SCAN": 1.444, "LDA": 1.424, "PBE0": 1.45, "ωB97M-V": 1.455, "Hartree–Fock": 1.498, "MP2": 1.441, "CCSD(T)": 1.453, "ZBL": 1.803, "Kr–C": 1.643, "Molière": 1.687}, "formulas'_errors_in_%_of_r²SCAN's_distance": {"ZBL": 24.8, "Kr–C": 13.8, "Molière": 16.8}, "of_the_methods_but_Hartree–Fock": {"spread_in_%_of_r²SCAN's_distance": 2.1, "against_ZBL": "all stop the atoms closer together"}}, {"energy_eV": 30, "distance_Å": {"r²SCAN": 1.277, "LDA": 1.265, "PBE0": 1.279, "ωB97M-V": 1.282, "Hartree–Fock": 1.301, "MP2": 1.275, "CCSD(T)": 1.281, "ZBL": 1.456, "Kr–C": 1.364, "Molière": 1.423}, "formulas'_errors_in_%_of_r²SCAN's_distance": {"ZBL": 14.0, "Kr–C": 6.8, "Molière": 11.4}, "of_the_methods_but_Hartree–Fock": {"spread_in_%_of_r²SCAN's_distance": 1.3, "against_ZBL": "all stop the atoms closer together"}}, {"energy_eV": 100, "distance_Å": {"r²SCAN": 1.047, "LDA": 1.042, "PBE0": 1.048, "ωB97M-V": 1.049, "Hartree–Fock": 1.055, "MP2": 1.047, "CCSD(T)": 1.049, "ZBL": 1.125, "Kr–C": 1.074, "Molière": 1.142}, "formulas'_errors_in_%_of_r²SCAN's_distance": {"ZBL": 7.4, "Kr–C": 2.5, "Molière": 9.0}, "of_the_methods_but_Hartree–Fock": {"spread_in_%_of_r²SCAN's_distance": 0.7, "against_ZBL": "all stop the atoms closer together"}}, {"energy_eV": 300, "distance_Å": {"r²SCAN": 0.828, "LDA": 0.825, "PBE0": 0.828, "ωB97M-V": 0.829, "Hartree–Fock": 0.831, "MP2": 0.829, "CCSD(T)": 0.829, "ZBL": 0.862, "Kr–C": 0.829, "Molière": 0.898}, "formulas'_errors_in_%_of_r²SCAN's_distance": {"ZBL": 4.1, "Kr–C": 0.1, "Molière": 8.4}, "of_the_methods_but_Hartree–Fock": {"spread_in_%_of_r²SCAN's_distance": 0.5, "against_ZBL": "all stop the atoms closer together"}}, {"energy_eV": 1000, "distance_Å": {"r²SCAN": 0.593, "LDA": 0.592, "PBE0": 0.593, "ωB97M-V": 0.593, "Hartree–Fock": 0.594, "MP2": 0.593, "CCSD(T)": 0.593, "ZBL": 0.616, "Kr–C": 0.596, "Molière": 0.648}, "formulas'_errors_in_%_of_r²SCAN's_distance": {"ZBL": 3.8, "Kr–C": 0.4, "Molière": 9.3}, "of_the_methods_but_Hartree–Fock": {"spread_in_%_of_r²SCAN's_distance": 0.3, "against_ZBL": "all stop the atoms closer together"}}, {"energy_eV": 3000, "distance_Å": {"r²SCAN": 0.418, "LDA": 0.4174, "PBE0": 0.4179, "ωB97M-V": 0.418, "Hartree–Fock": 0.4182, "ZBL": 0.431, "Kr–C": 0.4187, "Molière": 0.4454}, "formulas'_errors_in_%_of_r²SCAN's_distance": {"ZBL": 3.1, "Kr–C": 0.2, "Molière": 6.6}, "of_the_methods_but_Hartree–Fock": {"spread_in_%_of_r²SCAN's_distance": 0.1, "against_ZBL": "all stop the atoms closer together"}}]}, "momentum_transfer_cross_section": {"about": "The classical scattering integral of 1 − cos θ over the impact area, at that energy in the centre-of-mass frame, by our own quadrature. A calculated curve counts only where it's positive, so the pair's attraction is left out. The nuclear stopping is the energy that the moving atom loses to one at rest, integrated over the impact area, and so is that area times half its loss in a head-on collision. It's for the elements' mean masses, and leaves out electronic stopping.", "values": [{"energy_eV": 100, "area_Å²": {"r²SCAN": 3.96, "LDA": 3.91, "PBE0": 3.96, "ωB97M-V": 3.97, "Hartree–Fock": 4.02, "MP2": 3.95, "CCSD(T)": 3.97, "ZBL": 4.64, "Kr–C": 4.2, "Molière": 4.69}, "formulas'_errors_in_%_of_r²SCAN's_area": {"ZBL": 17.3, "Kr–C": 6.1, "Molière": 18.4}, "nuclear_stopping": {"S on Pt": {"energy_in_the_laboratory_eV": 116, "eV_Å²": {"r²SCAN": 112.0, "ZBL": 131.0}}, "Pt on S": {"energy_in_the_laboratory_eV": 708, "eV_Å²": {"r²SCAN": 680.0, "ZBL": 797.0}}}}, {"energy_eV": 300, "area_Å²": {"r²SCAN": 2.56, "LDA": 2.54, "PBE0": 2.56, "ωB97M-V": 2.56, "Hartree–Fock": 2.58, "MP2": 2.56, "CCSD(T)": 2.57, "ZBL": 2.8, "Kr–C": 2.59, "Molière": 2.99}, "formulas'_errors_in_%_of_r²SCAN's_area": {"ZBL": 9.3, "Kr–C": 1.0, "Molière": 16.8}, "nuclear_stopping": {"S on Pt": {"energy_in_the_laboratory_eV": 349, "eV_Å²": {"r²SCAN": 217.0, "ZBL": 237.0}}, "Pt on S": {"energy_in_the_laboratory_eV": 2125, "eV_Å²": {"r²SCAN": 1320.0, "ZBL": 1440.0}}}}, {"energy_eV": 1000, "area_Å²": {"r²SCAN": 1.39, "LDA": 1.38, "PBE0": 1.39, "ωB97M-V": 1.39, "Hartree–Fock": 1.39, "MP2": 1.39, "CCSD(T)": 1.39, "ZBL": 1.49, "Kr–C": 1.39, "Molière": 1.64}, "formulas'_errors_in_%_of_r²SCAN's_area": {"ZBL": 6.8, "Kr–C": -0.4, "Molière": 18.2}, "nuclear_stopping": {"S on Pt": {"energy_in_the_laboratory_eV": 1164, "eV_Å²": {"r²SCAN": 393.0, "ZBL": 419.0}}, "Pt on S": {"energy_in_the_laboratory_eV": 7085, "eV_Å²": {"r²SCAN": 2390.0, "ZBL": 2550.0}}}}, {"energy_eV": 3000, "area_Å²": {"r²SCAN": 0.712, "LDA": 0.71, "PBE0": 0.712, "ωB97M-V": 0.712, "Hartree–Fock": 0.713, "ZBL": 0.76, "Kr–C": 0.715, "Molière": 0.833}, "formulas'_errors_in_%_of_r²SCAN's_area": {"ZBL": 6.7, "Kr–C": 0.4, "Molière": 16.9}, "nuclear_stopping": {"S on Pt": {"energy_in_the_laboratory_eV": 3493, "eV_Å²": {"r²SCAN": 603.0, "ZBL": 644.0}}, "Pt on S": {"energy_in_the_laboratory_eV": 21255, "eV_Å²": {"r²SCAN": 3670.0, "ZBL": 3920.0}}}}]}, "electronic_states": {"about": "In r²SCAN. The screening is the energy as a share of the bare nuclei's repulsion. The spin is the excess of electrons with one spin over those with the other, or 2S. Where S² is well over S(S + 1), the determinant mixes several spin states, and its spin needn't be the true ground state's. Other methods' spins are given where their lowest configuration's differs. A dipole is positive if the second atom's end is. The next configuration's energy is over the lowest's, and is given only where one that was run lies within 1 eV. It has to differ in its numbers of σ, π, δ or φ electrons, or of doubly filled orbitals.", "values": [{"distance_Å": 0.3, "screening": 0.122, "electrons": "34 σ, 40 π, 16 δ, 4 φ", "spin": 0, "S²": 0.0, "highest_filled_level_eV": -4.9, "dipole_D": -5.09, "starts_tried": 5}, {"distance_Å": 0.35, "screening": 0.0956, "electrons": "34 σ, 40 π, 16 δ, 4 φ", "spin": 0, "S²": 0.0, "highest_filled_level_eV": -6.66, "dipole_D": -3.23, "starts_tried": 5}, {"distance_Å": 0.4, "screening": 0.0758, "electrons": "34 σ, 40 π, 16 δ, 4 φ", "spin": 0, "S²": 0.0, "highest_filled_level_eV": -6.63, "dipole_D": -2.43, "starts_tried": 5}, {"distance_Å": 0.45, "screening": 0.0603, "electrons": "34 σ, 40 π, 16 δ, 4 φ", "spin": 0, "S²": 0.0, "highest_filled_level_eV": -6.82, "dipole_D": -1.95, "starts_tried": 5}, {"distance_Å": 0.5, "screening": 0.0483, "electrons": "34 σ, 40 π, 16 δ, 4 φ", "spin": 0, "S²": 0.0, "highest_filled_level_eV": -7.21, "dipole_D": -1.35, "starts_tried": 5}, {"distance_Å": 0.6, "screening": 0.0321, "electrons": "34 σ, 40 π, 16 δ, 4 φ", "spin": 0, "S²": 0.0, "highest_filled_level_eV": -7.33, "dipole_D": 0.19, "starts_tried": 5}, {"distance_Å": 0.7, "screening": 0.0222, "electrons": "34 σ, 40 π, 16 δ, 4 φ", "spin": 0, "S²": 0.0, "highest_filled_level_eV": -7.37, "dipole_D": 1.9, "starts_tried": 5}, {"distance_Å": 0.8, "screening": 0.0154, "electrons": "34 σ, 40 π, 16 δ, 4 φ", "spin": 0, "S²": 0.0, "highest_filled_level_eV": -6.13, "dipole_D": 3.86, "starts_tried": 9}, {"distance_Å": 0.9, "screening": 0.0105, "electrons": "35 σ, 39 π, 16 δ, 4 φ", "spin": 2, "S²": 2.01, "highest_filled_level_eV": -5.54, "dipole_D": 0.32, "next_configuration_eV": 0.97, "starts_tried": 11}, {"distance_Å": 1.0, "screening": 0.00707, "electrons": "36 σ, 38 π, 16 δ, 4 φ", "spin": 2, "S²": 2.01, "highest_filled_level_eV": -5.1, "dipole_D": -1.08, "next_configuration_eV": 0.2, "starts_tried": 11}, {"distance_Å": 1.1, "screening": 0.00469, "electrons": "36 σ, 38 π, 16 δ, 4 φ", "spin": 2, "S²": 2.01, "highest_filled_level_eV": -5.86, "dipole_D": -0.04, "starts_tried": 10}, {"distance_Å": 1.2, "screening": 0.00305, "electrons": "36 σ, 38 π, 16 δ, 4 φ", "spin": 2, "S²": 2.01, "highest_filled_level_eV": -5.55, "dipole_D": 0.53, "starts_tried": 24}, {"distance_Å": 1.3, "screening": 0.0019, "electrons": "36 σ, 38 π, 16 δ, 4 φ", "spin": 2, "S²": 2.01, "highest_filled_level_eV": -5.43, "dipole_D": 0.83, "starts_tried": 24}, {"distance_Å": 1.4, "screening": 0.00109, "electrons": "36 σ, 38 π, 16 δ, 4 φ", "spin": 2, "S²": 2.02, "highest_filled_level_eV": -5.43, "dipole_D": 1.0, "starts_tried": 24}, {"distance_Å": 1.5, "screening": 0.000507, "electrons": "36 σ, 38 π, 16 δ, 4 φ", "spin": 2, "S²": 2.02, "highest_filled_level_eV": -5.52, "dipole_D": 1.08, "starts_tried": 28}, {"distance_Å": 1.6, "screening": 0.0001, "electrons": "36 σ, 38 π, 16 δ, 4 φ", "spin": 2, "S²": 2.02, "highest_filled_level_eV": -5.67, "dipole_D": 1.14, "starts_tried": 28}, {"distance_Å": 1.8, "screening": -0.000359, "electrons": "36 σ, 38 π, 16 δ, 4 φ", "spin": 2, "S²": 2.02, "highest_filled_level_eV": -6.03, "dipole_D": 1.26, "starts_tried": 30}, {"distance_Å": 2.0, "screening": -0.000526, "electrons": "36 σ, 38 π, 16 δ, 4 φ", "spin": 2, "S²": 2.02, "highest_filled_level_eV": -6.37, "dipole_D": 1.45, "starts_tried": 34}]}, "convergence_with_the_basis": [{"distance_Å": 0.4, "r²SCAN_eV": {"double_zeta": 3433.3, "triple_zeta": 3405.0, "quadruple_zeta": 3400.9}, "triple_over_quadruple_in_%": 0.1}, {"distance_Å": 0.8, "r²SCAN_eV": {"double_zeta": 350.7, "triple_zeta": 345.4, "quadruple_zeta": 344.3}, "triple_over_quadruple_in_%": 0.3}, {"distance_Å": 1.3, "r²SCAN_eV": {"double_zeta": 27.32, "triple_zeta": 26.27, "quadruple_zeta": 26.12}, "triple_over_quadruple_in_%": 0.6}, {"distance_Å": 1.6, "r²SCAN_eV": {"double_zeta": 1.478, "triple_zeta": 1.125, "quadruple_zeta": 1.088}, "triple_over_quadruple_in_%": 3.4}], "against_VASP": {"about": "How close VASP's PAW files can come. These are other runs than those above: r²SCAN without spin and with Fermi smearing of 0.3 eV, for the pair and its atoms, so that both codes treat spin and occupations alike. The values are free energies. VASP had its PBE-made files, a cubic box of 11 Å and the stated cutoff. Its error is against PySCF with all electrons, and includes those of its frozen cores, its overlapping spheres, its cutoff and its box, and that of PySCF's basis. The box's reached 3.5% in tests with Cs, at 3 eV. VASP's error is given as a percentage only where the all-electron repulsion is over 3 eV. A null is a run that didn't converge or finish, as VASP's may not where its spheres overlap far.", "values": [{"distance_Å": 0.9, "all_electrons_eV": 209.2, "VASP_eV": {"S and Pt at 400 eV": 133.9, "S and Pt_pv at 400 eV": 168.3, "S_h and Pt_sv_GW at 900 eV": 175.2}, "error_in_%": {"S and Pt at 400 eV": -36.0, "S and Pt_pv at 400 eV": -19.6, "S_h and Pt_sv_GW at 900 eV": -16.2}}, {"distance_Å": 1.0, "all_electrons_eV": 126.8, "VASP_eV": {"S and Pt at 400 eV": 91.52, "S and Pt_pv at 400 eV": 108.9, "S_h and Pt_sv_GW at 900 eV": 112.1}, "error_in_%": {"S and Pt at 400 eV": -27.8, "S and Pt_pv at 400 eV": -14.1, "S_h and Pt_sv_GW at 900 eV": -11.6}}, {"distance_Å": 1.1, "all_electrons_eV": 76.55, "VASP_eV": {"S and Pt at 400 eV": 62.16, "S and Pt_pv at 400 eV": 69.48, "S_h and Pt_sv_GW at 900 eV": 70.88}, "error_in_%": {"S and Pt at 400 eV": -18.8, "S and Pt_pv at 400 eV": -9.2, "S_h and Pt_sv_GW at 900 eV": -7.4}}, {"distance_Å": 1.2, "all_electrons_eV": 45.61, "VASP_eV": {"S and Pt at 400 eV": 41.0, "S and Pt_pv at 400 eV": 42.79, "S_h and Pt_sv_GW at 900 eV": 43.75}, "error_in_%": {"S and Pt at 400 eV": -10.1, "S and Pt_pv at 400 eV": -6.2, "S_h and Pt_sv_GW at 900 eV": -4.1}}, {"distance_Å": 1.3, "all_electrons_eV": 26.22, "VASP_eV": {"S and Pt at 400 eV": 25.34, "S and Pt_pv at 400 eV": 24.94, "S_h and Pt_sv_GW at 900 eV": 25.71}, "error_in_%": {"S and Pt at 400 eV": -3.4, "S and Pt_pv at 400 eV": -4.9, "S_h and Pt_sv_GW at 900 eV": -1.9}}, {"distance_Å": 1.4, "all_electrons_eV": 13.88, "VASP_eV": {"S and Pt at 400 eV": 13.96, "S and Pt_pv at 400 eV": 13.21, "S_h and Pt_sv_GW at 900 eV": 13.75}, "error_in_%": {"S and Pt at 400 eV": 0.6, "S and Pt_pv at 400 eV": -4.8, "S_h and Pt_sv_GW at 900 eV": -0.9}}, {"distance_Å": 1.5, "all_electrons_eV": 6.005, "VASP_eV": {"S and Pt at 400 eV": 6.156, "S and Pt_pv at 400 eV": 5.649, "S_h and Pt_sv_GW at 900 eV": 5.963}, "error_in_%": {"S and Pt at 400 eV": 2.5, "S and Pt_pv at 400 eV": -5.9, "S_h and Pt_sv_GW at 900 eV": -0.7}}, {"distance_Å": 1.6, "all_electrons_eV": 1.058, "VASP_eV": {"S and Pt at 400 eV": 1.134, "S and Pt_pv at 400 eV": 0.874, "S_h and Pt_sv_GW at 900 eV": 1.034}}, {"distance_Å": 1.8, "all_electrons_eV": -3.658, "VASP_eV": {"S and Pt at 400 eV": -3.632, "S and Pt_pv at 400 eV": -3.708, "S_h and Pt_sv_GW at 900 eV": -3.659}}, {"distance_Å": 2.0, "all_electrons_eV": -4.856, "VASP_eV": {"S and Pt at 400 eV": -4.829, "S and Pt_pv at 400 eV": -4.87, "S_h and Pt_sv_GW at 900 eV": -4.84}}, {"distance_Å": 2.2, "all_electrons_eV": -4.638, "VASP_eV": {"S and Pt at 400 eV": -4.614, "S and Pt_pv at 400 eV": -4.635, "S_h and Pt_sv_GW at 900 eV": -4.617}}]}, "run_times": ["a free atom's levels in PySCF, in r²SCAN and then Hartree–Fock, to choose its frozen core, 2 runs (1 atoms): 3 to 10 s each on 16 vCPUs (AMD EPYC).", "all-electron runs of a free atom in PySCF: a search of its configurations in r²SCAN, and then LDA, PBE0, ωB97M-V, Hartree–Fock, MP2 and CCSD(T), 2 runs (1 atoms): 8 to 421 s each on 16 vCPUs (AMD EPYC, Intel Xeon).", "all-electron runs of the pair at each distance in PySCF: a search of its configurations in r²SCAN, and then LDA, PBE0, ωB97M-V, Hartree–Fock, MP2 and CCSD(T) (2 atoms): 2,696 s on 32 vCPUs (Intel Xeon).", "a search of the pair's configurations, in all-electron Hartree–Fock in PySCF (2 atoms): 2,820 s on 16 vCPUs (AMD EPYC).", "all-electron runs of a free atom in PySCF, from each high-spin filling of its s and d orbitals: r²SCAN, LDA, PBE0, ωB97M-V, Hartree–Fock, MP2 and CCSD(T) (1 atoms): 360 s on 16 vCPUs (AMD EPYC).", "all-electron r²SCAN single points without spin in PySCF, of the pair and its atoms (2 atoms): 160 s on 16 vCPUs (Intel Xeon)."]}